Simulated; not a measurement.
{"formula": "Ba7Ti2Nb4O21", "space_group": "R-3m", "property": "effective masses", "method": {"name": "r²SCAN without spin–orbit coupling or phonons, as the bare bands' conductivity masses, averaged over each edge's carriers at 300 K", "program": "The DFT code and BoltzTraP2 26.3.1", "known_error": "We have no test on bands as narrow as its holes', whose masses depend strongly on the functional, and whose real carriers often hop as small polarons, while in our tests the electrons' masses of 12 semiconductors were 8% off HSE06's."}, "notes": ["A carrier's mass is the harmonic mean over directions.", "The distance to the next band is the least at one k-point, among the states within 0.1 eV of the edge.", "Values are capped at 50 mₑ. A heavier mass is only rough, and the interpolation's noise can make it far too light.", "Coordinates of k are in the reciprocal axes of the conventional cell.", "The remaining notes are on the crystal's structure and ground state.", "In a wide-gap oxide of Ti, V, Nb, Ta, Mo or W, the gap in r²SCAN is typically 0 to 15% below the measured edge of absorption, by our tests."], "structure": {"cell": {"a": 5.775, "c": 49.599}, "sites": [["Ba", "3a", 0, 0, 0], ["Ba", "6c", 0, 0, 0.1497], ["Ba", "6c", 0, 0, 0.236], ["Ba", "6c", 0, 0, 0.3817], ["Ti", "6c", 0, 0, 0.0749], ["Nb", "6c", 0, 0, 0.3079], ["Nb", "6c", 0, 0, 0.4559], ["O", "9e", 0.5, 0, 0], ["O", "18h", 0.1626, 0.8374, 0.0927], ["O", "18h", 0.1636, 0.8364, 0.4729], ["O", "18h", 0.1642, 0.8358, 0.7128]], "relaxed_in": "r²SCAN", "starting_structure": "a calculated one from the Materials Project"}, "values": {"electron_mass_mₑ": 1.9, "electron_masses_by_direction_mₑ": {"in the ab plane": 1.3, "along c": "over 50"}, "electron_density_of_states_mass_mₑ": 2.2, "effective_density_of_conduction_states_at_300_K_per_cm3": 8.3e+19, "conduction_bottom_at": "Γ", "distance_to_the_next_conduction_band_eV": 0.0, "hole_mass_mₑ": 4.3, "hole_masses_by_direction_mₑ": {"in the ab plane": 3.2, "along c": 14}, "hole_density_of_states_mass_mₑ": 5.4, "effective_density_of_valence_states_at_300_K_per_cm3": 3.2e+20, "valence_top_at": "zone-boundary point k = (0, 0, 1.5)", "distance_to_the_next_valence_band_eV": 0.0}, "ground_state": {"method": "r²SCAN", "program": "dft", "energy_above_hull_meV_per_atom": 1, "magnetic_order": "none"}, "notes_on_the_results": {"notes": ["The conduction band comes within 0.02 eV of its bottom at the zone-boundary point k = (0, 0, 1.5) too.", "Electrons, whose edge lies at Γ: 1.27 mₑ in the ab plane and 120 along c, with a harmonic mean of 1.90. Their band comes within 0.02 eV of that edge at the zone-boundary point k = (0, 0, 1.5), where the gap counts as direct. Their density-of-states mass, with all bands and valleys, is 2.22 mₑ. At the edge's own wavevector, the next band lies 0.08 eV higher. Among the states within 0.1 eV of the edge, that vertical distance falls to zero."]}, "run_times": {"this_property": ["r²SCAN single point with band energies, 6 runs (34 atoms, 25 k-points): from 11 s (bands at 16 k-points) to 98 s (bands at 320 k-points) on 16 vCPUs (AMD EPYC), summing to 5.5 min.", "BoltzTraP2, band interpolation and Boltzmann transport (34 atoms, 13 bands, 428 irreducible k-points): 9 s on 4 vCPUs (AMD EPYC).", "Together these used 88 vCPU-minutes."]}}